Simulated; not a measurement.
{"formula": "Ti3Nb3Ir2", "space_group": "R32", "property": "Mössbauer parameters", "of": {"nucleus": "193Ir"}, "method": {"name": "r²SCAN", "program": "dft", "known_error": "These runs use's own PAW data, which differ from the ground state's."}, "notes": ["Spin–orbit coupling is left out, which can move the gradients at and beside Ir. In our tests it moved some heavy elements' by next to nothing, and Bi's in Bi₂Se₃ by over half."], "structure": {"cell": {"a": 7.159, "c": 8.787}, "sites": [["Ti", "9d", 0.2464, 0, 0], ["Nb", "9e", 0.7459, 0, 0.5], ["Ir", "6c", 0, 0, 0.252]], "relaxed_in": "r²SCAN", "starting_structure": "a calculated one from the Open Quantum Materials Database"}, "values": {"sites": {"Ir": {"isomer_shift_mm_per_s": 1.9, "quadrupole_splitting_mm_per_s": -0.18, "Vzz_1e21_V_per_m2": -1.15, "asymmetry": 0, "Vzz_axis": "along c"}}}, "ground_state": {"method": "r²SCAN", "program": "dft", "energy_above_hull_meV_per_atom": 0, "magnetic_order": "none"}, "notes_on_the_results": {"notes": ["The parameters are for atoms at rest. Velocities are for the γ ray of 73 keV. The splitting has the sign of eQVzz, for the ground level's tabulated quadrupole moment Q of +751 mb (Stone, IAEA, INDC(NDS)-0833, 2021).", "By Löwdin's projections in the DFT code, Ir's d orbitals hold 7.87 electrons, and dxy + dx²−y² − (dxz + dyz)/2 − dz² is −0.01, with z along the axis of Vzz. These counts move charge from anions to cations, so they compare only between sites with like neighbours, and to about 0.03 electron. A positive imbalance makes Vzz more positive, but uneven p orbitals, which aren't counted, often outweigh it.", "The isomer shift is against Ir metal, from the density at the nucleus by a straight line that is fitted to the measured shifts of 7 sites. So few sites make the known error itself unsure, and five of them are complex ions, which we calculated in salts of our own choice."]}, "run_times": {"this_property": ["r²SCAN single point with electric field gradients (8 atoms, 3,456 k-points): 58 s on 4 vCPUs (Intel Xeon).", "r²SCAN single point with electric field gradients on a coarser k-mesh as a check (8 atoms, 1,458 k-points): 76 s on 4 vCPUs (Intel Xeon).", "r²SCAN single point (8 atoms, 686 k-points): 34 s on 4 vCPUs (AMD EPYC).", "Together these used 11 vCPU-minutes."]}}